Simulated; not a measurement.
{"formula": "Cs2TiSe3", "space_group": "C2/m", "property": "refractive index and optical absorption", "method": {"name": "r²SCAN+rVV10 by independent particles, moved to HSE06's gap, without excitons, local fields, phonons or spin–orbit coupling", "program": "dft", "known_error": "In our tests on 54 crystals with direct gaps over 1.2 eV, it missed the refractive index measured below the gap by 3% on average, while Abbe numbers were about a quarter too high, and absorption near the edge was often only half the measured."}, "notes": ["The onsets share the error of HSE06's gap. In our tests on 150 semiconductors to which it gave 1 to 4 eV, HSE06 missed the measured gap by 0.3 eV on average, and was up to about 1 eV too narrow in ionic ones.", "The remaining notes are on the crystal's structure and ground state.", "The gap in r²SCAN+rVV10 is typically 20 to 30% too narrow, by our tests."], "caution": "Some of these results are doubtful; see the notes after them.", "values": {"refractive_index_at_long_wavelengths": 2.11, "electronic_permittivity": 4.45, "refractive_index_at_589_nm": 2.31, "refractive_index_at_589_nm_by_polarisation": {"along b": 2.15, "at 8° from a": 2.35, "nearly perpendicular to the ab plane": 2.42}, "birefringence_at_long_wavelengths": 0.21, "birefringence_at_589_nm": 0.271, "abbe_number": null, "onset_of_direct_absorption_at_1_per_μm_eV": 2.49, "onset_above_band_gap_eV": 0.41, "onset_of_direct_absorption_at_10_per_μm_eV": 3.13, "direct_absorption_at_589_nm_per_μm": 0.064, "efficiency_of_an_ideal_solar_cell_0.5_μm_thick_by_direct_absorption_percent": 13.7}, "structure": {"cell": {"a": 14.19, "b": 7.417, "c": 10.275, "beta": 122.85}, "sites": [["Cs", "4i", 0.0847, 0, 0.3626], ["Cs", "4i", 0.3047, 0, 0.1821], ["Ti", "4i", 0.3868, 0, 0.8239], ["Se", "4g", 0, 0.2533, 0], ["Se", "4i", 0.2053, 0, 0.772], ["Se", "4i", 0.3883, 0, 0.5986]], "relaxed_in": "r²SCAN+rVV10", "starting_structure": "a calculated one, made by putting other elements into a structure from the Materials Project or the Crystallography Open Database and relaxing it with the learned potential PET-OMat"}, "ground_state": {"method": "r²SCAN+rVV10", "program": "dft", "energy_above_hull_meV_per_atom": 24, "magnetic_order": "none"}, "notes_on_the_results": {"notes": ["Every transition is moved up by 0.67 eV, which makes the least direct gap 2.09 eV, as in HSE06. That is also its band gap.", "The transition across r²SCAN+rVV10's least direct gap, at Γ, is forbidden or nearly so: its Kane energy 2|p|²/m is under 0.01 eV. The first transition at that point whose mean Kane energy is 1 eV or more lies 1.95 eV higher.", "Direct absorption that is under 1 per μm, but can still matter in a thick piece, begins at the least direct gap of 2.09 eV.", "Some polarisation reaches 1 per μm at 2.26 eV, and at 3.16 eV all of them do, a spread of 0.90 eV. The first polarisation lies at 15° from c and the last at 21° from a, 50° apart. In between, the strongest absorption falls back to 0.47 per μm, at 2.43 eV.", "Up to 9 eV, the mean ε₂, smoothed by 0.1 eV, has 5 peaks, of which the lowest in energy and the most prominent are 2.7 at 3.3 eV, 7.4 at 3.9 eV, 4.0 at 4.9 eV and 3.6 at 7.6 eV.", "Light of 589 nm lies above the direct gap, so the index there is the real part of a complex one, which we haven't tested and which can change fast with the wavelength. The mean index rises by 0.2413 from 656 to 486 nm, for an Abbe number of 5.4, which doesn't count, since the crystal absorbs at or near those wavelengths.", "Sunlight (AM1.5G) offers 12.8 mA/cm² above the band gap of 2.09 eV, of which a film 500 nm thick on a mirror, with no reflection at its front, absorbs 8.4. With only the radiative loss of a perfect absorber with that gap, a film's efficiency would be 13.7%.", "The remaining notes are on the crystal's structure and ground state.", "The crystal lies 24 meV per atom above another structure of this formula, one built by analogy with a form of Cs₂ZrSe₃, in space group Cmcm."]}, "run_times": {"this_property": ["HSE06 single point with band energies (12 atoms, 36 k-points, bands at 4 k-points): 23 s on 32 vCPUs (Intel Xeon).", "r²SCAN+rVV10 single point with independent-particle optics (12 atoms, 45 k-points, 165 bands, k·p interpolation between the k-points): 2.9 min on 4 vCPUs (Intel Xeon).", "r²SCAN+rVV10 single point with independent-particle optics (12 atoms, 45 k-points, 1 k-point for the optics, 31 empty bands): 98 s on 4 vCPUs (Intel Xeon).", "Together these used 31 vCPU-minutes."]}}